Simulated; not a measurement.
{"material": "amorphous Sn₂₉In₂₈Zr₂₅Ga₁₈ oxide", "nominal_atomic_percent": {"Ga": 6.5, "In": 10.11, "O": 63.9, "Sn": 10.47, "Zr": 9.03}, "how_its_cells_were_made": "The learned potential PET-MAD-S 1.6 cooled 6 melts of about 99 atoms (starting temperature 3700 to 4200 K) at 82 to 260 K/ps, with its pressure corrected to DFT's, to 45% of their starting temperature, and then to 300 K in a few ps. VASP, in r²SCAN+rVV10 without spin, then relaxed each glass's atoms and volume at 0 K. Springs kept the hot anions from pairing. So fast a quench leaves more disorder than a real glass has, and the composition may really crystallise or unmix.", "cell": "Number 1 of 6. One cell's values scatter about the glass's.", "atoms_in_the_cell": {"Ga": 6, "In": 10, "O": 62, "Sn": 10, "Zr": 9}, "structure": {"method": "A learned potential's quench, last relaxed in r²SCAN+rVV10 by our DFT code.", "cubic_cell_side_angstrom": 10.734, "positions_angstrom": {"Ga": [[8.89, 3.53, 2.4], [4.22, 0.51, 2.62], [8.51, 3.88, 10.07], [1.97, 2.26, 7.76], [6.2, 8.91, 2.94], [5.03, 7.12, 8.54]], "In": [[2.27, 4.63, 5.5], [4.94, 3.66, 2.56], [2.41, 7.96, 6.75], [10.52, 0.9, 10.04], [4.01, 8.98, 0.37], [0.51, 5.32, 8.56], [6.99, 1.09, 0.56], [1.33, 7.62, 3.57], [8.27, 0.06, 3.84], [1.48, 3.09, 2.69]], "O": [[6.23, 7.48, 4.3], [1.91, 6.28, 2.05], [7.54, 7.66, 2.15], [7.25, 10.27, 1.97], [10.38, 7.73, 0.11], [4.0, 3.94, 6.58], [6.61, 4.91, 6.85], [4.17, 2.52, 9.11], [8.69, 10.48, 10.46], [0.04, 10.07, 8.51], [1.21, 5.24, 10.46], [1.01, 1.24, 3.92], [6.06, 3.19, 4.32], [1.63, 1.87, 9.51], [9.57, 0.3, 5.38], [10.55, 4.24, 2.05], [0.97, 10.06, 0.31], [3.86, 0.93, 4.34], [0.91, 1.35, 6.54], [2.73, 9.51, 8.35], [5.69, 10.11, 7.18], [4.31, 7.14, 6.86], [9.32, 2.37, 9.19], [0.11, 1.74, 1.31], [8.02, 4.89, 3.44], [3.34, 1.18, 6.88], [3.01, 3.72, 1.14], [3.98, 0.21, 10.46], [8.72, 2.86, 6.41], [7.46, 8.14, 10.41], [0.89, 9.2, 5.86], [8.03, 2.85, 0.93], [8.87, 8.53, 5.16], [0.99, 7.25, 8.1], [4.85, 7.15, 0.91], [6.38, 10.06, 4.45], [2.55, 7.69, 10.51], [8.84, 2.24, 3.74], [1.89, 9.57, 3.32], [3.57, 9.25, 5.45], [5.45, 4.82, 1.0], [4.57, 9.5, 2.3], [9.2, 5.09, 8.66], [3.32, 3.58, 3.92], [8.31, 10.7, 7.59], [6.94, 3.34, 9.19], [8.72, 5.84, 5.76], [8.64, 5.4, 0.55], [9.77, 9.92, 2.55], [10.11, 7.07, 2.85], [1.46, 3.98, 7.37], [6.45, 0.59, 9.32], [1.89, 6.59, 5.22], [0.56, 3.77, 4.61], [6.48, 5.99, 9.2], [8.98, 8.12, 8.04], [5.23, 1.76, 1.65], [6.65, 7.82, 7.34], [3.98, 5.56, 9.22], [2.64, 1.16, 1.84], [5.17, 8.81, 9.33], [6.03, 2.23, 6.98]], "Sn": [[8.0, 6.33, 7.63], [5.48, 8.65, 5.8], [0.81, 0.09, 2.18], [7.73, 1.83, 8.0], [3.19, 2.02, 0.06], [9.82, 9.53, 6.75], [7.61, 4.1, 5.28], [10.32, 2.15, 5.24], [10.71, 5.99, 1.16], [1.09, 8.7, 9.53]], "Zr": [[7.24, 9.36, 8.75], [8.41, 7.01, 4.07], [6.74, 6.37, 0.57], [3.26, 5.8, 0.44], [8.91, 8.93, 0.96], [4.65, 2.35, 5.57], [5.25, 4.12, 8.31], [4.32, 0.08, 8.41], [2.15, 0.02, 5.28]]}}, "density": {"method": "The volume that VASP's r²SCAN+rVV10 gave after the learned potential's quench.", "known_error": "It was 4% from the measured density (root mean square) in 45 oxide glasses and dense films.", "g_per_cm3": 6.13}, "thermal_conductivity": {"method": "Calculated by the harmonic theory of Allen and Feldman, in r²SCAN+rVV10 without spin, by our plane-wave PAW DFT code. That relaxed the cell's atoms again at its volume, to 0.003 eV/Å, and found its force constants by perturbation theory, at 500 eV and Γ. They were interpolated to 4×4×4 wavevectors, with the long-ranged forces of the Born charges. A mode's diffusivity sums its couplings to the others by the heat flux, and we gave that sum's delta function a Gaussian's standard deviation of 1.1 meV, which is four spacings of the lower half of the modes. The modes have Bose–Einstein statistics, and the structure is frozen at every temperature. Anharmonicity, the long free paths of sound waves, any electrons' heat and a film's interfaces are left out.", "known_error": "It usually reads low, and it failed its check on films. For about 55 bulk oxide glasses at room temperature, it gave a median 0.8 of the measured value, and 0.65 to 1.1 for eight in ten. About a quarter of those were measured as diffusivities, which we multiplied by our own heat capacities. For 19 oxide and nitride films the median was 0.8 too, but that range was 0.5 to 1.6, and it predicted the changes between one laboratory's films no better than assuming none. In–Zn and In–Ga–Zn oxides read 0.45 to 0.75, and no oxide of Hf or Zr could be checked. Other temperatures are nearly unchecked, and the cold values can be much lower still, as Si₃N₄'s was at 100 K.", "at_300_k_w_per_m_k": 0.863, "along_x_y_and_z_at_300_k_w_per_m_k": [0.861, 0.821, 0.907], "by_temperature_w_per_m_k": {"100 K": 0.446, "150 K": 0.61, "200 K": 0.725, "250 K": 0.806, "300 K": 0.863, "400 K": 0.933, "500 K": 0.972, "600 K": 0.995}}, "dielectric_response": {"method": "Perturbation theory in r²SCAN+rVV10 by our DFT code, on a shifted 2×2×2 mesh, with the ions' part from the harmonic modes at Γ. One soft mode can dominate that part in a cell.", "known_error": "These weren't themselves checked against measurements. In 356 oxide cells both constants were a median 2% above those of a method in VASP, whose static constant erred by about 25% against measured oxides. That one was 1.6 to 1.8 times too high for five of nine films with much La or Zr, and only 0.4 to 0.6 of the four highest measured constants, those of Nb₂O₅, SrTa₂O₆, LaLuO₃ and a bismuth borate.", "electronic_dielectric_constant": 4.24, "static_dielectric_constant": 17.1, "mean_born_charges_e": {"Ga": 3.03, "In": 3.31, "O": -2.23, "Sn": 4.2, "Zr": 4.99}}, "notes_on_the_results": {"remarks": ["1 of the 6 melts showed Bragg peaks at first, and ended amorphous only when cooled again, faster."]}, "run_times": ["r²SCAN+rVV10 relaxation, perturbation theory with a field and Allen–Feldman sums in our DFT code (97 atoms): 602 s on 16 vCPUs (AMD EPYC)."]}